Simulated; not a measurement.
{"formula": "Mg10In6Ga", "space_group": "P-31m", "property": "electric field gradients and quadrupole couplings", "method": {"name": "r²SCAN", "program": "dft", "known_error": "In our tests on 74 crystals, 83 quadrupole couplings of various elements lay typically 10% from the measured ones, and within 25% four times in five, though small ones can be far off."}, "notes": ["The gradients are for atoms at rest. Vzz is the tensor's principal value of largest size. A coupling is the size of eQVzz/h, for the isotope's tabulated quadrupole moment Q (Stone, IAEA, INDC(NDS)-0833, 2021). A site's number counts its element's sites in the structure's order.", "Spin–orbit coupling is left out, which can move the gradients at and beside In. In our tests it moved some heavy elements' by next to nothing, and Bi's in Bi₂Se₃ by over half."], "caution": "Some of these results are doubtful; see the notes after them.", "values": {"sites": {"Mg1": {"Vzz_1e21_V_per_m2": -0.36, "asymmetry": 0.0, "isotope": "25Mg", "quadrupole_coupling_size_MHz": 1.75, "highest_NQR_line_MHz": 0.526}, "Mg2": {"Vzz_1e21_V_per_m2": -0.41, "asymmetry": 0.0, "isotope": "25Mg", "quadrupole_coupling_size_MHz": 1.99, "highest_NQR_line_MHz": 0.598}, "Mg3": {"Vzz_1e21_V_per_m2": 0.74, "asymmetry": 0.05, "isotope": "25Mg", "quadrupole_coupling_size_MHz": 3.58, "highest_NQR_line_MHz": 1.07}, "In": {"Vzz_1e21_V_per_m2": -7.8, "asymmetry": 0.95, "isotope": "115In", "quadrupole_coupling_size_MHz": 146, "highest_NQR_line_MHz": 22.4}, "Ga": {"Vzz_1e21_V_per_m2": -3.57, "asymmetry": 0.0, "Vzz_axis": "along c", "isotope": "69Ga", "quadrupole_coupling_size_MHz": 14.8, "highest_NQR_line_MHz": 7.38}}}, "structure": {"cell": {"a": 8.645, "c": 6.007}, "sites": [["Mg", "2c", "1/3", "2/3", 0], ["Mg", "2d", "1/3", "2/3", 0.5], ["Mg", "6k", 0.2641, 0, 0.2742], ["In", "6k", 0.3866, 0, 0.7587], ["Ga", "1a", 0, 0, 0]], "relaxed_in": "r²SCAN", "starting_structure": "a calculated one from the Alexandria database"}, "ground_state": {"method": "r²SCAN", "program": "dft", "energy_above_hull_meV_per_atom": 59, "magnetic_order": "none"}, "notes_on_the_results": {"notes": ["By Löwdin's projections, Ga's p orbital along the axis of Vzz holds 1.09 electrons, and the two across it 0.89 each on average. These counts move charge from anions to cations, so they compare only between sites with like neighbours, and to about 0.03 electron. In our tests such counts followed large changes of a gradient, but not always those of about 10%.", "At Mg1, Mg2, Mg3 and In, a coarser mesh of k-points may change the gradient by up to a quarter, or by 0.04 × 10²¹ V/m² where it is small.", "Where the asymmetry is near 1, Vzz's sign and axis say little."]}, "run_times": {"this_property": ["r²SCAN single point with electric field gradients, 2 runs (17 atoms): 7 s (288 k-points) and 22 s (588 k-points) on 16 vCPUs.", "r²SCAN single point (17 atoms, 288 k-points): 10 s on 16 vCPUs (AMD EPYC).", "Together these used 10 vCPU-minutes."]}}